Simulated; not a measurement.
{"formula": "MgSO4", "space_group": "I-4", "property": "refractive index and optical absorption", "method": {"name": "r²SCAN by independent particles, moved to HSE06's gap, without excitons, local fields, phonons or spin–orbit coupling", "program": "dft", "known_error": "In our tests on 54 crystals with direct gaps over 1.2 eV, it missed the refractive index measured below the gap by 3% on average, while Abbe numbers were about a quarter too high, and absorption near the edge was often only half the measured."}, "notes": ["The onsets share the error of HSE06's gap. In our tests on 19 crystals other than halides to which it gave over 6 eV, HSE06 missed the measured gap, mostly an edge of absorption, by 0.65 eV on average, and was usually too narrow.", "The remaining notes are on the crystal's structure and ground state.", "The gap in r²SCAN is typically 20 to 30% too narrow, by our tests."], "values": {"refractive_index_at_long_wavelengths": 1.42, "electronic_permittivity": 2.01, "refractive_index_at_589_nm": 1.43, "refractive_index_at_589_nm_by_polarisation": {"across c": 1.43, "along c": 1.42}, "birefringence_at_long_wavelengths": 0.005, "birefringence_at_589_nm": 0.005, "abbe_number": 84, "onset_of_direct_absorption_at_1_per_μm_eV": 8.74, "onset_above_band_gap_eV": 1.25, "onset_of_direct_absorption_at_10_per_μm_eV": 9.59, "direct_absorption_at_589_nm_per_μm": 0, "efficiency_of_an_ideal_solar_cell_0.5_μm_thick_by_direct_absorption_percent": 0.0}, "measured": ["Measured on MgSO4 (phase not stated): refractive index 1.56 (293 K).", "Measured on MgSO4 (orthorhombic): refractive index 1.56 (at 589 nm, 298 K).", "Measured on MgSO4 (orthorhombic, Cmcm): refractive index 1.56 (at 589 nm, single value).", "Measured on MgSO4 (rhombic): refractive index 1.56 (at 589 nm).", "Measured on MgSO4 (phase not stated): refractive index 1.568 (at 589 nm)."], "structure": {"cell": {"a": 5.188, "c": 7.592}, "sites": [["Mg", "2a", 0, 0, 0], ["S", "2c", 0, 0.5, 0.25], ["O", "8g", 0.1072, 0.2931, 0.1392]], "relaxed_in": "r²SCAN", "starting_structure": "a calculated one from the Open Quantum Materials Database"}, "ground_state": {"method": "r²SCAN", "program": "dft", "energy_above_hull_meV_per_atom": 63, "magnetic_order": "none"}, "notes_on_the_results": {"notes": ["Every transition is moved up by 1.11 eV, which makes the least direct gap 7.49 eV, as in HSE06. That is also its band gap.", "The transition across r²SCAN's least direct gap, at Γ, is weak: its Kane energy 2|p|²/m is 0.01 eV, as a mean over polarisations (0.02 across c and 0.00 along c). That is summed over the 2 transitions within about 0.03 eV of the lowest. The first transition at that point whose mean Kane energy is 1 eV or more lies 1.92 eV higher.", "Direct absorption that is under 1 per μm, but can still matter in a thick piece, begins at the least direct gap of 7.49 eV.", "The polarisations' onsets lie close together: their spread, from where one reaches 1 per μm to where all do, is 0.07 eV.", "Up to 14 eV, the mean ε₂, smoothed by 0.1 eV, has peaks of 2.5 at 10.8 eV and 3.1 at 11.7 eV.", "The remaining notes are on the crystal's structure and ground state.", "The crystal lies 63 meV per atom above another structure of this formula, a measured one (COD 2300128) in space group Cmcm."]}, "run_times": {"this_property": ["HSE06 single point (6 atoms, 4×4×4 k-mesh): 5 s on 16 vCPUs (Intel Xeon).", "r²SCAN single point with independent-particle optics (6 atoms, 6×6×6 k-mesh, 43 bands, k·p interpolation between the k-points): 25 s on 4 vCPUs (Intel Xeon).", "r²SCAN single point with independent-particle optics (6 atoms, 6×6×6 k-mesh, 1 k-point for the optics, 15 empty bands): 13 s on 4 vCPUs (Intel Xeon).", "Together these used 3.9 vCPU-minutes."]}}